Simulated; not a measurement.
{"formula": "CaCu4In", "space_group": "F-43m", "property": "surface energy and work function", "of": {"face": "(1 1 0)", "terminations": ["2 Cu, with CaCu2In at 1.27 Å beneath it as cut", "CaCu2In, with 2 Cu at 1.27 Å beneath it as cut"]}, "method": {"name": "r²SCAN on a slab", "program": "dft", "known_error": "In our r²SCAN tests, work functions were 0.2 eV too low on average and up to 0.7 (37 faces of 16 crystals), and five elements' mean surface energies within 21% of measurement; compounds' are untested."}, "notes": ["The surface stress is rough: in our test on one face of a metal, it went from 0.8 to 1.9 N/m with the mesh and the thickness.", "The cut breaks 19.2 Ca–Cu (2.98 Å), 19.2 Cu–In (2.98 Å), 16.4 Cu–Cu (2.53 to 2.56 Å) and 5.5 Ca–In (3.11 Å) bonds per nm², for the two new faces together.", "The slab's two sides differ, so its energy and stress are their means, and any pair of numbers is in the order of the terminations.", "The slab is bare and stoichiometric. A learned potential (PET-OMat) chose its cut and starting positions, from which r²SCAN relaxed it, with its middle held. A reconstruction may have been missed, and no other thickness was tried."], "structure": {"cell": {"a": 7.186}, "sites": [["Ca", "4a", 0, 0, 0], ["Cu", "16e", 0.6243, 0.6243, 0.6243], ["In", "4c", 0.25, 0.25, 0.25]], "relaxed_in": "r²SCAN", "starting_structure": "a calculated one from the Materials Project", "slab": {"atoms": 30, "thickness_A": 12.7, "surface_cell": {"a": 5.08, "b": 7.19, "gamma": 90.0}}}, "values": {"mean_surface_energy_J_per_m2": 1.27, "work_function_eV": [4.21, 3.31], "mean_tensile_surface_stress_averaged_over_directions_N_per_m": 0.7, "outer_atoms_move_out_from_slab_middle_A": [{"Cu": -0.25}, {"Ca": 0.27, "Cu": -0.23, "In": -0.11}]}, "ground_state": {"method": "r²SCAN", "program": "dft", "energy_above_hull_meV_per_atom": 22, "magnetic_order": "none"}, "notes_on_the_results": {"notes": ["Another cut of this face gives 1.25 J/m²."]}, "run_times": {"this_property": ["The learned potential PET-OMat, first guess at the structure, which DFT may not use (6 atoms): 8 s on 4 vCPUs (AMD EPYC).", "The learned potential PET-OMat, screening and relaxations of candidate slabs, 3 runs (at most 112 atoms): from 32 s (1 face) to 1.9 min (7 faces) on 16 vCPUs (Intel Xeon), summing to 3.1 min.", "r²SCAN relaxation in a fixed cell, 5 runs (cell with vacuum): from 23 s (24 atoms, 64 k-points, 4 steps) to 66 s (30 atoms, 48 k-points, 4 steps) on 16 vCPUs (AMD EPYC), summing to 4.1 min.", "r²SCAN single point, 6 runs: from 22 s (24 atoms, 121 k-points, cell with vacuum) to 61 s (30 atoms, 88 k-points, cell with vacuum) on 16 vCPUs (AMD EPYC), summing to 4.6 min.", "r²SCAN single point, 3 runs (6 atoms): from 57 s (1,936 k-points) to 1.8 min (2,288 k-points) on 4 vCPUs (AMD EPYC), summing to 3.8 min.", "Together these used 3.4 vCPU-hours.", "These runs were for 5 cuts of its faces together."]}}